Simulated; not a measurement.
{"formula": "K2MnCr2S6", "space_group": "C2/m", "property": "band gap", "method": {"name": "HSE06, without phonons or spin–orbit coupling", "program": "dft", "known_error": "In our tests on 44 magnetic insulators of 3d metals, HSE06 missed the measured gap, mostly an edge of absorption, by 0.7 eV on average, and was usually too wide."}, "notes": ["The least direct gap is taken within one spin.", "HSE06's band edges were sought on its k-mesh, at points where the ground state's bands lie at or near their edges, and where its own levels pointed to a narrower gap. So a place that symmetry doesn't fix is usually taken from those bands, and is only rough.", "HSE06 can open a false gap in a magnetic chalcogenide, pnictide or intermetallic compound of V, Cr, Fe, Co or Ni that is really a metal, or make a real gap far too wide: in one of our tests three times the measured one.", "Coordinates of k are in the reciprocal axes of the conventional cell.", "The remaining notes are on the crystal's structure and ground state.", "r²SCAN can choose the wrong magnetic order, or give one to a crystal that really has none."], "caution": "The crystal's structure or ground state is in some doubt; see the notes after the results.", "values": {"band_gap_eV": 1.26, "gap_type": "indirect", "valence_top_at": "Γ", "conduction_bottom_at": "near k = (0.25, 0.65, 0.19)", "least_direct_gap_eV": 1.4, "least_direct_gap_at": "zone-boundary point k = (0, 0, 0.5)"}, "structure": {"cell": {"a": 6.114, "b": 10.579, "c": 7.625, "beta": 105.77}, "sites": [["K", "4g", 0, 0.1681, 0], ["Mn", "2c", 0, 0, 0.5], ["Cr", "4h", 0, 0.3327, 0.5], ["S", "4i", 0.27, 0, 0.3255], ["S", "8j", 0.2239, 0.1632, 0.6745]], "relaxed_in": "r²SCAN", "starting_structure": "a calculated one from the Alexandria database"}, "ground_state": {"method": "r²SCAN", "program": "dft", "energy_above_hull_meV_per_atom": 3, "band_gap_eV": 1.03, "magnetic_order": "ferromagnetic", "kind_of_order_is_decided_in_this_method": false}, "notes_on_the_results": {"notes": ["Both edges belong to the majority spin.", "The remaining notes are on the crystal's structure and ground state.", "The magnetic order is undecided, since the lowest states are too close to rank with confidence.", "The gap depends on the order: in r²SCAN and on the same k-points, another state, with opposed spins and no net moment, has a gap that is 0.08 eV wider."]}, "run_times": {"this_property": ["HSE06 single point with band energies (11 atoms, 30 k-points, bands at 7 k-points, spin-polarised): 24 s on 16 vCPUs (Intel Xeon).", "PBEsol+U single point (11 atoms, 12 k-points, spin-polarised): 8 s on 4 vCPUs (Intel Xeon).", "HSE06 single point (11 atoms, 30 k-points, spin-polarised): 13 s on 16 vCPUs (AMD EPYC).", "Together these used 10 vCPU-minutes."]}}